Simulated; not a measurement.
{"formula": "La5Zn", "space_group": "P4/mmm", "property": "electric field gradients and quadrupole couplings", "method": {"name": "r²SCAN", "program": "dft", "known_error": "These runs use the DFT code's usual PAW data, as the ground state did."}, "notes": ["The gradients are for atoms at rest. Vzz is the tensor's principal value of largest size. A coupling is the size of eQVzz/h, for the isotope's tabulated quadrupole moment Q (Stone, IAEA, INDC(NDS)-0833, 2021). A site's number counts its element's sites in the structure's order.", "The gradients are those of the magnetic state, whose order, uneven filling of the orbitals or slight distortion can give a site a gradient or an asymmetry that the structure's symmetry forbids. Where it makes a site's atoms differ, the largest is given. An NQR line leaves out the hyperfine field of that order, which would split it.", "The remaining notes are on the crystal's structure and ground state.", "r²SCAN can give a metal moments that are too large, or that the real one lacks, and can choose the wrong order."], "caution": "Some of these results are doubtful; see the notes after them.", "structure": {"cell": {"a": 3.808, "c": 14.276}, "sites": [["La", "1a", 0, 0, 0], ["La", "2g", 0, 0, 0.3732], ["La", "2h", 0.5, 0.5, 0.1845], ["Zn", "1d", 0.5, 0.5, 0.5]], "relaxed_in": "r²SCAN", "starting_structure": "a calculated one from the Alexandria database"}, "values": {"sites": {"La1": {"Vzz_1e21_V_per_m2": 1.53, "asymmetry": 0.0, "Vzz_axis": "along c", "isotope": "139La", "quadrupole_coupling_size_MHz": 7.6, "highest_NQR_line_MHz": 1.63}, "La2": {"Vzz_1e21_V_per_m2": 3.02, "asymmetry": 0.0, "Vzz_axis": "along c (towards a neighbouring La)", "isotope": "139La", "quadrupole_coupling_size_MHz": 15.0, "highest_NQR_line_MHz": 3.22}, "La3": {"Vzz_1e21_V_per_m2": 2.36, "asymmetry": 0.0, "Vzz_axis": "along c", "isotope": "139La", "quadrupole_coupling_size_MHz": 11.8, "highest_NQR_line_MHz": 2.52}, "Zn": {"Vzz_1e21_V_per_m2": -0.7, "asymmetry": 0.0, "isotope": "67Zn", "quadrupole_coupling_size_MHz": 2.07, "highest_NQR_line_MHz": 0.62}}}, "ground_state": {"method": "r²SCAN", "program": "dft", "energy_above_hull_meV_per_atom": null, "magnetic_order": "antiferromagnetic"}, "notes_on_the_results": {"notes": ["At Zn, a coarser mesh of k-points may change the gradient by up to a quarter, or by 0.04 × 10²¹ V/m² where it is small.", "The remaining notes are on the crystal's structure and ground state.", "We don't give the energy above the hull, which is in doubt."]}, "run_times": {"this_property": ["r²SCAN single point with electric field gradients (6 atoms, 1,800 k-points, spin-polarised): 5.1 min on 4 vCPUs (Intel Xeon).", "r²SCAN single point with electric field gradients on a coarser k-mesh as a check (6 atoms, 864 k-points, spin-polarised): 9.3 min on 4 vCPUs (Intel Xeon).", "Together these used 58 vCPU-minutes."]}}